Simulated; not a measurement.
{"formula": "ZrPtZn", "space_group": "Pnma", "property": "Bader charges", "method": {"name": "r²SCAN, with Bader's analysis of the density", "program": "our DFT code", "known_error": "In our tests on over 100 crystals, our DFT code's and VASP's mean charges of an element differed by 0.01 e in the median, and by about 0.3 e at most, in perchlorates, where our DFT code's match a calculation with all the electrons."}, "notes": ["A Bader charge is not an oxidation state: in a salt it's usually smaller, and in an alloy it also counts how the atoms share the space.", "Our own script averages the atoms' charges, and gives any maximum of the density on a bond between two like atoms of a non-metal or metalloid to those atoms.", "Electrons between the atoms, as in an electride, count as an atom's unless the density has a maximum there.", "The values leave out spin–orbit coupling."], "caution": "The crystal's structure or ground state is in some doubt; see the notes after the results.", "structure": {"cell": {"a": 6.502, "b": 4.229, "c": 7.601}, "sites": [["Zr", "4c", 0.0208, 0.25, 0.1874], ["Pt", "4c", 0.2431, 0.25, 0.8911], ["Zn", "4c", 0.1433, 0.25, 0.564]], "relaxed_in": "r²SCAN", "starting_structure": "a calculated one from the Alexandria database"}, "values": {"mean_charges_e": {"Zr": 1.72, "Pt": -1.84, "Zn": 0.12}, "mean_basin_volumes_Å3": {"Zr": 14.0, "Pt": 24.7, "Zn": 13.5}}, "ground_state": {"method": "r²SCAN", "program": "our DFT code", "energy_above_hull_meV_per_atom": 38, "magnetic_order": "none"}, "notes_on_the_results": {"notes": ["The remaining notes are on the crystal's structure and ground state.", "The crystal lies 38 meV per atom above another structure of this formula, one from Alexandria in space group Cmcm."]}, "run_times": {"this_property": ["Our DFT code, r²SCAN single point with Bader charges (12 atoms, 420 k-points): 1.8 min on 4 vCPUs (Intel Xeon)."]}}